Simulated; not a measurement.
{"property": "adsorption energy", "adsorbate": "Br2", "adsorbate_name": "bromine", "adsorbate_formula": "Br2", "surface": "bare Mo(110)", "series": ["Adsorption of the halogens on bare Mo(110), changing the halogen", "Adsorption of Br2 on the close-packed faces of bare metals, changing the metal", "Adsorption of Br2 on the metals, nitrides and oxides that meet in selective deposition, changing the surface"], "definition": "The energy of the slab with one adsorbate, less those of the relaxed clean slab and the free adsorbate, so that a negative one means binding. It has no zero-point, thermal or spin–orbit term.", "method": "Plane-wave PAW DFT, with a dipole correction and Gaussian smearing of 0.2 eV, extrapolated to none. r²SCAN+rVV10 relaxed the slabs at a cutoff of 570 eV with a Γ-centred 3×3 mesh. rev-vdW-DF2, vdW-DF2 and RPBE each relaxed the lowest structure and its references again, with no search of its own (so a looser form may be lower in it) and with the slab scaled to its own lattice, at 510 eV (570 for vdW-DF2). The free adsorbate is in a box, at Γ with 0.01 eV of smearing. The DFT code's cutoffs are the middle of a smooth edge, and its single points have its search for lower electronic states. The slab's runs have no spin.", "slab": "The slab was cut from the bulk crystal, with 4 atomic layers. The lowest 2 are held at the bulk's places. Its cell has 64 Mo, and one adsorbate on one side, which is 0.89 per nm².", "search": "The learned potential PET-MAD with D3 and another learned potential proposed poses from 208 starts and 24 further moves. DFT took a few steps in 4 trials, and went on to relax 2. The search was for the whole molecule, and didn't look for its reactions, whose products may lie much lower. Starts were put in contact, so a barrier may lie between the gas and a structure here.", "known_errors": "Against 21 measured energies of atoms, CH₃, CO and NO on late transition metals, most at a higher coverage than ours, r²SCAN+rVV10 failed our check. It missed them by 0.55 eV on average (23% of their mean), always binding too strongly, and changes between like cases by 0.14 eV (38%). The other methods' errors in the energies were 20% in rev-vdW-DF2, 8% in vdW-DF2 and 8% in RPBE. For CO and NO alone r²SCAN+rVV10's error was 51%, and it put CO on another site on 4 of 5 metals where it is measured on top. None of those adsorbates had Br. Against the RPA on its own structures, on Cu, Ru, Mo and TiN, r²SCAN+rVV10 bound molecules more strongly by 0.42 eV on average (44%, in 38 cases), and atoms and radicals by 0.45 eV (12%, in 17). rev-vdW-DF2 did so by 21% and 13%. In 70 random cases, two searches that were at least as thorough as this one differed by over 0.05 eV in five (by up to 1.2 eV, or about 50%), and in a sixth only one of them found a minimum with the molecule whole. So a lower structure is missed in a few per cent or more. In 25 cases, 1.3 to 2 times the area moved the energy by 0.02 eV on average (1%), and 0.19 at most. On ten metallic faces two more held layers moved CO's and O's energies by 0.06 eV on average (2%), and by 0.13 at most.", "outcome": "No start stayed whole when DFT relaxed it, even one that began with no bond to the surface, so there is no value for the whole adsorbate. The rest is for the lowest product of those starts or of the same at other sites, which needn't be the lowest that there is.", "energy_of_that_product_eV": {"r²SCAN+rVV10": -6.13, "rev-vdW-DF2": -5.63, "vdW-DF2": -4.89, "RPBE": -4.71}, "agreement": "The 4 functionals agree on the sign. They span 1.42 eV, or 23% of r²SCAN+rVV10's value.", "in_r²SCAN+rVV10": {"geometry": {"about": "A bond here is a distance within 0.4 Å of the sum of two covalent radii, or 0.3 Å with H.", "binding": "It is split into 2 × Br (bonded to the surface's Mo). Within the adsorbate 1 Br–Br bond opened.", "bonds_to_the_surface": {"adsorbate Br to surface Mo": {"ang": [2.63, 2.64, 2.7, 2.7, 2.72, 2.73], "bond_index_ICOBI": [0.34, 0.34, 0.3, 0.3, 0.29, 0.29]}}, "height_of_its_lowest_Br_over_the_outermost_Mo_ang": 2.12, "largest_move_in_the_slab_but_for_H_ang": {"Mo": 0.1}, "shortest_distance_to_its_periodic_images_ang": 7.06}, "rVV10's_term_within_the_whole_eV": -0.4, "bader_charges_e": {"net_on_the_adsorbate's_atoms": -1.11, "at_its_closest_bonds_before_and_after": {"adsorbate Br": [0.0, -0.56], "surface Mo": [-0.07, 0.12]}}, "dipole_of_the_free_adsorbate_debye": 0.0, "work_function_clean_and_covered_eV": [4.74, 4.53], "d_band_centre_of_the_clean_site_from_the_fermi_level_eV": {"Mo": -0.22}, "structure": {"about": "In Å, from the slab's nearest atom, with z along the outward normal.", "cell_ang": [[10.891, 0.0, 0.0], [-3.63, 10.268, 0.0], [0.0, 0.0, 24.0]], "adsorbate": ["Br 1.32 -0.91 2.08", "Br 3.33 -4.31 2.08"], "nearest_atoms_of_the_slab": ["Mo 0.00 0.00 0.00", "Mo 4.67 -5.23 0.00", "Mo 1.85 -5.15 -0.02", "Mo 2.81 -0.09 -0.02", "Mo 3.74 -2.65 -0.03", "Mo 0.92 -2.59 -0.03", "Mo 1.87 2.53 -0.06", "Mo 2.79 -7.76 -0.06", "Mo -1.76 -2.63 -0.06", "Mo 6.43 -2.61 -0.06"]}}, "as_the_other_functionals_relaxed_it": {"rev-vdW-DF2": {"lattice_longer_by_percent": 0.1, "bond_from_its_Br_to_Mo_ang": 2.63}, "vdW-DF2": {"lattice_longer_by_percent": 2.7, "bond_from_its_Br_to_Mo_ang": 2.73}, "RPBE": {"lattice_longer_by_percent": 1.0, "bond_from_its_Br_to_Mo_ang": 2.66}}, "orbital_levels_from_the_vacuum_eV": {"about": "An empty level within 1.2 eV of the vacuum is left out.", "r²SCAN+rVV10": {"free_adsorbate": {"highest_filled": -7.11, "lowest_empty": -4.46}}}, "runs_below": "They are those on the slab with its adsorbate, and any that ran out of memory. The references' had like inputs, and are left out with their warnings. The first steps were stopped after six on purpose, which the DFT code can call a failure.", "run_times": ["relaxations with a learned potential, and not DFT (66 atoms): 21 s on one shared H100.", "search for poses with the learned potential PET-MAD-S 1.6.0 and D3 (66 atoms): 308 s on 16 vCPUs (AMD EPYC).", "r²SCAN+rVV10 first steps from several poses in the DFT code (66 atoms): 1,032 s on 8 vCPUs (AMD EPYC).", "r²SCAN+rVV10 relaxation (66 atoms): 455 s on 8 vCPUs (AMD EPYC).", "r²SCAN+rVV10 single point (66 atoms): 647 s on 8 vCPUs (AMD EPYC).", "rev-vdW-DF2 relaxation (66 atoms): 134 s on 8 vCPUs (AMD EPYC).", "rev-vdW-DF2 single point (66 atoms): 108 s on 8 vCPUs (AMD EPYC).", "vdW-DF2 relaxation (66 atoms): 222 s on 8 vCPUs (AMD EPYC).", "vdW-DF2 single point (66 atoms): 233 s on 8 vCPUs (Intel Xeon).", "RPBE relaxation (66 atoms): 162 s on 8 vCPUs (AMD EPYC).", "RPBE single point (66 atoms): 59 s on 8 vCPUs (AMD EPYC)."]}